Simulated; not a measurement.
{"formula": "Sr3La4Te8", "space_group": "C2/m", "property": "plasma frequency and Fermi velocity", "method": {"name": "r²SCAN+rVV10", "program": "The DFT code and BoltzTraP2 26.3.1", "known_error": "In our tests on 28 metals, its plasma frequencies missed the measured ones by 13% in the median and were mostly too high, most of all in the magnets Fe and FeSn, at 1.7 and 2.6 times the measured."}, "notes": ["BoltzTraP2 interpolated the bands from 744 irreducible k-points. The sums over the Fermi surface are at 300 K, without spin–orbit coupling. The plasma frequency is Drude's, unscreened. All electrons are taken to have one mean free path λ, which isn't calculated. Correlations that make electrons heavier are left out."], "structure": {"cell": {"a": 13.025, "b": 13.047, "c": 9.202, "beta": 134.72}, "sites": [["Sr", "2a", 0, 0, 0], ["Sr", "4e", 0.25, 0.25, 0], ["La", "2b", 0, 0.5, 0], ["La", "2d", 0, 0.5, 0.5], ["La", "4f", 0.25, 0.25, 0.5], ["Te", "4g", 0, 0.2512, 0], ["Te", "4h", 0, 0.2499, 0.5], ["Te", "4i", 0.2507, 0, 0.5038], ["Te", "4i", 0.2554, 0, 0.0043]], "relaxed_in": "r²SCAN+rVV10", "starting_structure": "a calculated one from the Alexandria database"}, "values": {"plasma_frequency_eV": 2.7, "rms_fermi_velocity_1e5_m_per_s": 5.69, "resistivity_times_mean_free_path_1e-16_ohm_m2": 38.5, "lowest_plasma_frequency_eV": 2.49, "highest_plasma_frequency_eV": 2.84, "resistivity_times_mean_free_path_along_best_axis_1e-16_ohm_m2": 35.6, "resistivity_times_mean_free_path_along_worst_axis_1e-16_ohm_m2": 43.7}, "ground_state": {"method": "r²SCAN+rVV10", "program": "dft", "energy_above_hull_meV_per_atom": 44, "magnetic_order": "none"}, "notes_on_the_results": {"notes": ["The plasma frequency is 2.84 eV at 3° from the normal to the ab plane, 2.76 along b and 2.49 at 3° from a, with a root mean square of 2.70. On their own k-mesh, these sums have 0.32 states per eV and atom at the Fermi level.", "The resistivity times λ is 35.6 × 10⁻¹⁶ Ω m² at 2° from the normal to the ab plane, 37.1 along b and 43.7 at 2° from a, with a harmonic mean of 38.5."]}, "run_times": {"this_property": ["r²SCAN+rVV10 single point with band energies, 7 runs (15 atoms, 90 k-points): from 13 s (bands at 39 k-points) to 3.7 min (bands at 744 k-points) on 16 vCPUs, summing to 11 min.", "BoltzTraP2, band interpolation and Boltzmann transport, 4 runs (15 atoms): from 2 s (3 bands, 39 irreducible k-points) to 4 s (4 bands, 744 irreducible k-points) on 4 vCPUs (AMD EPYC), summing to 11 s.", "Together these used 2.9 vCPU-hours."]}}